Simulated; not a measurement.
{"material": "5 layers of BN, stacked as Ab Ca Ac Cb Bc", "series": ["5 layers of BN: the stacking changes"], "method": "Plane-wave PAW DFT in VASP, with static nuclei and a dipole correction, for a free-standing stack. It's relaxed in r²SCAN+rVV10 at 550 eV and 15×15 k-points, and again in each of rev-vdW-DF2, optB86b-vdW and LDA, on that method's own lattice. The lattice is the lone layer's. HSE06-D3(BJ) gives single points on the r²SCAN+rVV10 structures, at 450 eV and 12×12 k-points. Levels are generalised Kohn–Sham ones, on the mesh and the lines of symmetry, or for HSE06 on its mesh and at the main method's edges and valleys. Spin–orbit coupling is left out unless it's named, and starts with spin were tried in r²SCAN+rVV10. Each layer's type of structure is assumed, and it may never have been made in that form. The stacking is chosen, and keeps its threefold symmetry. It needn't be the lowest. The FFT grids are set by hand, so that compared runs share them, and VASP warns wherever one is under its accurate size.", "definitions": "A stacking's letters are its planes' sites from the bottom, with capitals for the anions and a space between layers. Two layers are parallel if the sites run the same way from the first plane of each to its second. The binding energy is against the layers alone on the same lattice, per area of one interface, and a spacing is between the facing planes of atoms. The potential's step is the electrostatic potential in the vacuum above less that below, and so is positive where the dipole points up. An electron's vacuum level is that much higher below than above. The polarisation is the dipole per area, which is ε₀ times the step. The moved electrons are those that cross the middle of a gap as the layers are put together.", "known_errors": ["Against measurements, r²SCAN+rVV10's mean absolute error, as a share of their mean, is 16% for the steps of BN's and four dichalcogenides' parallel stacks of 2 to 6 layers (chiefly Wang et al., arXiv:2108.07659, and Cao et al., arXiv:2407.20303; 14 values, mostly too low; 18% in changes between like cases, with 13 of 16 the right way; mark met); 0.3% for hexagonal layers' lattice constants, against their bulk crystals' (11 values, mostly too high; 2.2% in changes between like cases, with 53 of 53 the right way; mark met); 1.6% for the distances between layers' middles, against their bulk crystals' (13 values, mostly too high; 3.4% in changes between like cases, with 67 of 67 the right way; mark met). The marks are our own, and were set beforehand.", "r²SCAN+rVV10's steps are 10% off measured ones in bilayers and 20% in thicker stacks, for BN and dichalcogenides. It puts MoS₂'s above those of WS₂, MoSe₂ and WSe₂, where the one study of all four puts it lowest.", "The LDA has no long-range dispersion. Its binding energies in an early sample of bilayers differ from r²SCAN+rVV10's by 34% (144 cases, mostly below, and 50% at worst).", "Band edges and gaps weren't checked against measurements. These methods' gaps, HSE06's included, are usually under a free layer's quasiparticle gap."], "layers": [{"layer": "BN", "structure": "a flat honeycomb", "r²SCAN+rVV10": {"own_lattice_constant_A": 2.498, "strain_percent": 0.0, "size_of_its_own_step_V": 0.0}}], "each_layer_against_the_one_below": ["parallel", "antiparallel", "parallel", "antiparallel"], "lattice_constant_A": {"r²SCAN+rVV10": 2.498, "rev-vdW-DF2": 2.509, "optB86b-vdW": 2.51, "LDA": 2.489}, "binding_energy_meV_per_A2": {"r²SCAN+rVV10": 21.44, "LDA": 10.16}, "spacings_from_the_bottom_A": {"r²SCAN+rVV10": [3.275, 3.269, 3.262, 3.289], "rev-vdW-DF2": [3.269, 3.271, 3.259, 3.288], "optB86b-vdW": [3.255, 3.259, 3.248, 3.275], "LDA": [3.223, 3.248, 3.229, 3.253]}, "potential's_step_mV": {"r²SCAN+rVV10": 4.7, "rev-vdW-DF2": 4.8, "optB86b-vdW": 4.2, "LDA": -1.0, "HSE06-D3(BJ)": 4.6}, "methods_agree_on_its_sign": "too small to tell in some", "polarisation_pC_per_m": {"r²SCAN+rVV10": 0.042, "rev-vdW-DF2": 0.043, "optB86b-vdW": 0.037, "LDA": -0.009, "HSE06-D3(BJ)": 0.041}, "rise_of_the_mean_potential_at_the_atoms_from_each_layer_to_the_next_mV": {"r²SCAN+rVV10": [-91.1, 1.9, 118.7, -22.4], "rev-vdW-DF2": [-105.0, 1.4, 135.0, -24.3], "rev-vdW-DF2 with spin–orbit coupling": [-105.0, 1.4, 135.0, -24.3], "optB86b-vdW": [-114.5, 1.1, 139.4, -19.3], "LDA": [-129.0, -0.1, 143.1, -12.9], "HSE06": [-89.1, 0.6, 113.9, -18.5]}, "electrons_moved_up_across_each_gap_1e12_per_cm2": {"r²SCAN+rVV10": [2.97, -0.01, -3.25, 0.17]}, "gap_eV": {"r²SCAN+rVV10": 4.815, "rev-vdW-DF2": 4.182, "rev-vdW-DF2 with spin–orbit coupling": 4.182, "optB86b-vdW": 4.193, "LDA": 4.045, "HSE06": 5.549}, "valence_and_conduction_edges_against_the_vacuum_above_eV": {"r²SCAN+rVV10": [-5.988, -1.172], "rev-vdW-DF2": [-5.918, -1.736], "rev-vdW-DF2 with spin–orbit coupling": [-5.918, -1.736], "optB86b-vdW": [-5.882, -1.689], "LDA": [-6.001, -1.956], "HSE06": [-6.525, -0.976]}, "their_places": {"r²SCAN+rVV10": ["0.93 of the way from Γ to K, with 6%, 45%, 43%, 5% and 1% on the layers from the bottom", "M, with 2%, 9%, 26%, 41% and 23% on the layers from the bottom"], "rev-vdW-DF2 with spin–orbit coupling": ["0.93 of the way from Γ to K, with 5%, 46%, 44%, 4% and 1% on the layers from the bottom", "M, with 1%, 8%, 24%, 42% and 26% on the layers from the bottom"], "HSE06": ["0.93 of the way from Γ to K, with 6%, 44%, 43%, 5% and 1% on the layers from the bottom", "M, with 2%, 9%, 26%, 40% and 24% on the layers from the bottom"]}, "r²SCAN+rVV10_structure": {"cell_A": [[2.1632, -1.2489, 0.0], [2.1632, 1.2489, 0.0], [0.0, 0.0, 27.0]], "fractional_positions": {"N": "0.0000 0.0000 0.2576; 0.6667 0.6667 0.3789; 0.0000 0.0000 0.5000; 0.6667 0.6667 0.6208; 0.3333 0.3333 0.7427", "B": "0.3333 0.3333 0.2577; 0.0000 0.0000 0.3789; 0.6667 0.6667 0.5000; 0.3333 0.3333 0.6208; 0.6667 0.6667 0.7426"}}, "run_times": ["r²SCAN+rVV10 relaxation in VASP, 3 runs (2 atoms): 38 to 86 s each on 8 vCPUs (AMD EPYC).", "r²SCAN+rVV10 relaxation in VASP (10 atoms): 524 s on 16 vCPUs (AMD EPYC).", "r²SCAN+rVV10 single point and bands in VASP (10 atoms): 135 s on 32 vCPUs (AMD EPYC).", "rev-vdW-DF2 relaxation in VASP, 3 runs (2 to 10 atoms): 40 to 508 s each on 8 vCPUs (AMD EPYC).", "rev-vdW-DF2 single point and bands in VASP (10 atoms): 119 s on 16 vCPUs (Intel Xeon).", "rev-vdW-DF2 single point and bands with spin–orbit coupling in VASP (10 atoms): 322 s on 32 vCPUs (Intel Xeon).", "optB86b-vdW relaxation in VASP, 3 runs (2 to 10 atoms): 53 to 787 s each on 8 vCPUs (AMD EPYC, Intel Xeon).", "optB86b-vdW single point and bands in VASP (10 atoms): 126 s on 16 vCPUs (AMD EPYC).", "LDA relaxation in VASP, 3 runs (2 to 10 atoms): 17 to 354 s each on 8 vCPUs (AMD EPYC).", "LDA single point and bands in VASP (10 atoms): 99 s on 16 vCPUs (Intel Xeon).", "r²SCAN+rVV10 single points with spin in VASP (10 atoms): 571 s on 16 vCPUs (AMD EPYC).", "r²SCAN+rVV10 single points of the layers, together and alone, in VASP (10 atoms): 377 s on 16 vCPUs (Intel Xeon).", "HSE06-D3(BJ) single point in VASP (10 atoms): 719 s on 32 vCPUs (AMD EPYC)."]}